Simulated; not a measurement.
{"conductor": "Mo (bcc)", "space_group": "Im-3m (229)", "shape": "a free-standing (100) film", "atoms_in_the_bare_cut's_repeat": "Mo", "nominal_thickness_nm_at_r²SCAN's_lattice": 0.16, "series": ["The (100) films of Mo (bcc)"], "about": "The ballistic conductance counts the channels that are open along the current, with the atoms at rest. It's the most that this perfect periodic structure could pass, with ideal contacts, and isn't a resistivity: a real line conducts far less once it's longer than a mean free path, and roughness can scatter its surface's states most.", "method": "Plane-wave PAW DFT in VASP, in r²SCAN, PBEsol and RPBE, at 450 eV, with the datasets Mo_pv, about 15 Å of vacuum and no dipole correction. The structure is r²SCAN's, and in PBEsol and RPBE it's scaled evenly to that method's own bulk volume, without being relaxed again. The self-consistent run, which gives the work function, has a Gaussian smearing of 0.06 eV, and k-points that span 60 Å or more. In its fixed potential we took the bands and their slopes at 1290 k-points in r²SCAN, on a mesh that is 4 times as fine near the Fermi level. Our own script then continued each level linearly across its cell of that mesh, found the chemical potential at 300 K, and averaged the number of open channels over the electrons' energies. The bulk's values are calculated likewise, along the same direction. The nominal thickness is that of a layer that holds the conductor's atoms at the bulk's mean volume for an atom. The excess energy is at 0 K, over as much of the bulk crystal as its atoms make. 1 fΩ m² is 10⁻¹⁵ Ω m², and one quantum is 77.5 µS.", "structure_found_by": "It's a flat cut through the crystal. It keeps r²SCAN's bulk lattice along its plane, in the shortest repeat. PBEsol relaxed all its atoms, both as cut and from a shaken start with no symmetry. The shaken one ended no lower, to within 3 meV, so r²SCAN then relaxed the other. Longer repeats and other packings weren't searched, so it needn't be the lowest form, and a real film might reconstruct or break up. r²SCAN's relaxation has 0.1 eV of smearing, and k-points that span 40 Å or more. With those it also tried a start with parallel moments. The cell is 1.047 eV lower with moments, so it was relaxed again with them, and the other methods start from those. Each method's final run also started from larger moments, whose state is taken, with no further relaxation, if it's over 3 meV lower. Another magnetic order may be lower still.", "tests": "Our sums gave free electrons' exact conductance within 1% in one, two and three dimensions, but they can miscount at a node or a small gap, usually upwards, unless the mesh there is very fine. Several metals' bulk conductances are within about 1% of those that a second code, our DFT code, gave by another method, and CoSi's and CuAl2's within 3%. A finer mesh moved most tested bulks' by at most about 1%. In seven films, of Cu, Ru, Mo, NiAl, MoP, CoSi and NbAs, a cutoff of 600 eV, 5 Å more vacuum, denser k-points or a finer mesh for the bands moved r²SCAN's conductance by at most 1.1%, its excess energy by 0.4% and its work function by 0.03 eV (0.7%). ", "lab_check": "The conductance hasn't been checked against measurements. The work functions missed our check, on 24 clean faces of ten elements, in films of 1.5 nm or more, against Derry, Kern and Worth's recommended values (as arXiv:1902.07811 quotes them). On average r²SCAN's were 0.28 eV (5.9%) off, PBEsol's 0.20 eV (4.2%) and RPBE's 0.41 eV (8.7%), mostly too low, where our mark was 5%. Their changes between faces were 38 to 43% off, against a mark of 35%, though about 89% had the right sign.", "doubts": ["Some of these results are doubtful; see the notes after them."], "results": {"r²SCAN": {"ballistic_conductance_along": {"[001]": {"in_quanta_of_2e2_over_h_per_nm_of_width": 3.77, "per_area_of_the_cross_section_per_fOhm_m2": 1.85, "the_bulk's_per_fOhm_m2": 1.23, "over_the_bulk's": 1.5, "quanta_with_the_chemical_potential_shifted_by_eV": {"-0.2": 3.82, "-0.1": 3.91, "+0.1": 3.61, "+0.2": 3.46}, "percent_in_the_up_spin": 72, "conductivity_over_the_bulk's_if_all_states_had_one_lifetime": 1.19}, "[011]": {"in_quanta_of_2e2_over_h_per_nm_of_width": 3.9, "per_area_of_the_cross_section_per_fOhm_m2": 1.92, "the_bulk's_per_fOhm_m2": 1.15, "over_the_bulk's": 1.66, "quanta_with_the_chemical_potential_shifted_by_eV": {"-0.2": 4.21, "-0.1": 4.09, "+0.1": 3.72, "+0.2": 3.54}, "percent_in_the_up_spin": 69, "conductivity_over_the_bulk's_if_all_states_had_one_lifetime": 1.19}}, "density_of_states_at_the_chemical_potential_per_eV_and_atom_of_the_conductor": 1.12, "the_bulk's_density_of_states": 0.543, "work_function_eV": 4.28, "excess_energy_eV_per_atom": 4.606, "excess_energy_per_nominal_surface_J_m2": 3.71, "moments_in_the_atoms'_spheres_muB": {"least": 3.61, "most": 3.61, "sum": 3.61}}, "PBEsol": {"lengths_scaled_by": 0.992, "ballistic_conductance_along": {"[001]": {"in_quanta_of_2e2_over_h_per_nm_of_width": 4.21, "per_area_of_the_cross_section_per_fOhm_m2": 2.09, "the_bulk's_per_fOhm_m2": 1.31, "over_the_bulk's": 1.59, "quanta_with_the_chemical_potential_shifted_by_eV": {"-0.2": 3.78, "-0.1": 3.63, "+0.1": 5.13, "+0.2": 5.67}, "percent_in_the_up_spin": 69, "conductivity_over_the_bulk's_if_all_states_had_one_lifetime": 0.963}, "[011]": {"in_quanta_of_2e2_over_h_per_nm_of_width": 4.68, "per_area_of_the_cross_section_per_fOhm_m2": 2.32, "the_bulk's_per_fOhm_m2": 1.23, "over_the_bulk's": 1.88, "quanta_with_the_chemical_potential_shifted_by_eV": {"-0.2": 4.44, "-0.1": 4.2, "+0.1": 5.45, "+0.2": 5.86}, "percent_in_the_up_spin": 71, "conductivity_over_the_bulk's_if_all_states_had_one_lifetime": 0.963}}, "density_of_states_at_the_chemical_potential_per_eV_and_atom_of_the_conductor": 2.39, "the_bulk's_density_of_states": 0.584, "work_function_eV": 4.26, "excess_energy_eV_per_atom": 5.366, "excess_energy_per_nominal_surface_J_m2": 4.39, "moments_in_the_atoms'_spheres_muB": {"least": 2.76, "most": 2.76, "sum": 2.76}}, "RPBE": {"lengths_scaled_by": 1.0062, "ballistic_conductance_along": {"[001]": {"in_quanta_of_2e2_over_h_per_nm_of_width": 3.21, "per_area_of_the_cross_section_per_fOhm_m2": 1.57, "the_bulk's_per_fOhm_m2": 1.25, "over_the_bulk's": 1.26, "quanta_with_the_chemical_potential_shifted_by_eV": {"-0.2": 4.17, "-0.1": 3.7, "+0.1": 3.44, "+0.2": 4.09}, "percent_in_the_up_spin": 71, "conductivity_over_the_bulk's_if_all_states_had_one_lifetime": 0.756}, "[011]": {"in_quanta_of_2e2_over_h_per_nm_of_width": 3.53, "per_area_of_the_cross_section_per_fOhm_m2": 1.72, "the_bulk's_per_fOhm_m2": 1.17, "over_the_bulk's": 1.48, "quanta_with_the_chemical_potential_shifted_by_eV": {"-0.2": 4.84, "-0.1": 4.23, "+0.1": 3.6, "+0.2": 4.16}, "percent_in_the_up_spin": 72, "conductivity_over_the_bulk's_if_all_states_had_one_lifetime": 0.756}}, "density_of_states_at_the_chemical_potential_per_eV_and_atom_of_the_conductor": 2.06, "the_bulk's_density_of_states": 0.602, "work_function_eV": 4.1, "excess_energy_eV_per_atom": 4.489, "excess_energy_per_nominal_surface_J_m2": 3.57, "moments_in_the_atoms'_spheres_muB": {"least": 2.93, "most": 2.93, "sum": 2.93}}, "PBEsol+SOC": {"no_result": "It's magnetic in PBEsol, and we added spin–orbit coupling only where there are no moments."}}, "agreement_on_the_conductance_per_area": {"[001]": {"range_across_methods_as_percent_of_their_mean": 28, "it_is": "above the bulk's in every method"}, "[011]": {"range_across_methods_as_percent_of_their_mean": 30, "it_is": "above the bulk's in every method"}}, "inside_the_film": {"about": "In r²SCAN. The shares of the conductance along [001] weigh each state by its projections on the atoms' spheres, which favour d orbitals.", "layers": 1, "percent_of_the_conductance_by_layer_from_the_top": [["Mo", 100.0]]}, "structure_in_r²SCAN": {"repeat_A": [[3.1541, 0.0, 0.0], [0.0, 3.1541, 0.0]], "currents'_directions": {"[001]": [1.0, 0.0, 0.0], "[011]": [0.707, -0.707, 0.0]}, "atoms_A": [["Mo", 0.0, 0.0, 7.5]], "their_moments_muB": [3.58]}, "notes_on_the_results": {"doubts": ["The density hadn't fully settled in the relaxation's last step, so the structure and the moments that are listed with it are less sure.", "It has moments in r²SCAN, unlike the bulk in these runs. r²SCAN tends to overestimate a metal's moments, so they may be too large or spurious."]}, "run_times": ["r²SCAN relaxation of a bulk crystal, in VASP, 2 runs (1 atoms): 13 to 24 s each on 16 vCPUs (AMD EPYC).", "r²SCAN bands of a bulk crystal, in VASP (1 atoms): 185 s on 16 vCPUs (AMD EPYC).", "PBEsol relaxation of a bulk crystal, in VASP, 2 runs (1 atoms): 6 to 12 s each on 16 vCPUs (AMD EPYC).", "PBEsol bands of a bulk crystal, in VASP (1 atoms): 104 s on 16 vCPUs (AMD EPYC).", "RPBE relaxation of a bulk crystal, in VASP, 2 runs (1 atoms): 9 to 10 s each on 16 vCPUs (AMD EPYC).", "RPBE bands of a bulk crystal, in VASP (1 atoms): 79 s on 16 vCPUs (AMD EPYC).", "PBEsol bands with spin–orbit coupling of a bulk crystal, in VASP (1 atoms): 336 s on 16 vCPUs (AMD EPYC).", "PBEsol relaxation of a film, in VASP, 2 runs (1 atoms): 8 to 17 s each on 16 vCPUs (AMD EPYC).", "r²SCAN relaxation of a film, in VASP, 2 runs (1 atoms): 25 to 70 s each on 16 vCPUs (AMD EPYC, Intel Xeon).", "r²SCAN single point of a film, in VASP, 2 runs (1 atoms): 96 to 138 s each on 16 vCPUs (AMD EPYC, Intel Xeon).", "r²SCAN bands of a film, in VASP (1 atoms): 963 s on 16 vCPUs (AMD EPYC).", "r²SCAN single point of a bulk crystal, in VASP (1 atoms): 25 s on 16 vCPUs (Intel Xeon).", "PBEsol bands of a film, in VASP (1 atoms): 262 s on 16 vCPUs (Intel Xeon).", "PBEsol single point of a film, in VASP (1 atoms): 38 s on 16 vCPUs (Intel Xeon).", "PBEsol single point of a bulk crystal, in VASP (1 atoms): 27 s on 16 vCPUs (Intel Xeon).", "RPBE bands of a film, in VASP (1 atoms): 425 s on 16 vCPUs (AMD EPYC).", "RPBE single point of a film, in VASP (1 atoms): 153 s on 16 vCPUs (AMD EPYC).", "RPBE single point of a bulk crystal, in VASP (1 atoms): 15 s on 16 vCPUs (AMD EPYC)."]}